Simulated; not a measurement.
{"formula": "Ca2Co2Ir3B4", "space_group": "Fmmm", "property": "optical response and colour of a metal", "method": {"name": "r²SCAN", "program": "dft", "known_error": "In our tests on 21 metals, its reflectance near 633 nm missed the measured one by 4 percentage points in the median, but by 19 to 28 in copper, TiN and AuAl₂, and in an earlier test by 38 in VN."}, "notes": ["The spectrum is that of independent particles, without local fields or spin–orbit coupling. The free electrons' damping isn't calculated, but taken as 0.1 eV. The transitions between bands are smeared by 0.1 eV, and their lifetimes, which would smooth peaks and dips, are left out.", "A reflectance is a flat surface's at normal incidence, and the colour is that of its mirror reflection in daylight. They and ε are means over polarisations. The film is free-standing and has that mean ε, and the sunlight is AM1.5G. The sphere is far smaller than the wavelength, and a value for a range is a mean over photon energy.", "The lowest plasmon is taken as the first energy at which ε₁ rises through zero with an ε₂ under 2, or under 5 if that zero is sharp. The strongest peak of energy loss can lie far higher. Over 8 eV ε₁ often grazes zero, so the plasmon can be many eV wide, and another zero could have counted. Its energy hasn't been tested against measurement.", "The remaining notes are on the crystal's structure and ground state.", "r²SCAN puts the magnetic metals Cr, Fe and Co too low in energy beside many of their compounds, so one that has been made can seem unstable, most of all where that element is among its competing phases."], "values": {"unscreened_plasma_energy_of_free_electrons_eV": 3.27, "least_unscreened_plasma_energy_over_polarisations_eV": 2.97, "polarisation_of_plasmon_and_onset": "along c", "lowest_plasmon_eV": 17.03, "interband_onset_eV": null, "reflectance_percent": {"450 nm": 47, "550 nm": 48, "633 nm": 48, "650 nm": 49}, "permittivity_at_633_nm": {"ε1": 2.3, "ε2": 17}, "interband_ε2": {"0.5 eV": 31, "0.75 eV": 27, "1 eV": 31, "1.25 eV": 31, "1.5 eV": 23, "2 eV": 16, "3 eV": 12, "5 eV": 6.8}, "colour_CIELAB": {"L*": 75, "a*": 1, "b*": 2, "C*": 2}, "sunlight_absorbed_by_an_opaque_piece_percent": 48, "daylight_through_a_10_nm_film_percent": 28, "width_of_hyperbolic_range_eV": 0.0, "absorption_of_a_small_sphere_in_water_um2_per_um3": {"400 to 700 nm": 16, "700 to 1350 nm": 5.4}, "mean_interband_ε2_from_800_to_2500_nm": 29}, "structure": {"cell": {"a": 5.339, "b": 9.767, "c": 10.794}, "sites": [["Ca", "8i", 0, 0, 0.3548], ["Co", "8f", 0.25, 0.25, 0.25], ["Ir", "4a", 0, 0, 0], ["Ir", "8e", 0.25, 0.25, 0], ["B", "16m", 0, 0.1626, 0.1379]], "relaxed_in": "r²SCAN", "starting_structure": "a calculated one from the Open Quantum Materials Database"}, "ground_state": {"method": "r²SCAN", "program": "dft", "energy_above_hull_meV_per_atom": 98, "magnetic_order": "none"}, "notes_on_the_results": {"notes": ["The free electrons' plasma energy is 3.27 eV (3.0 along a, 3.2 along b and 3.6 along c). The plasmon is given for light polarised along c, where the crystal conducts best. That polarisation's ε₁ first rises through zero at 0.76 eV, but with an ε₂ of 28 that is too damped to count as a plasmon. The lowest zero that is sharp, or has little loss, is the plasmon at 17.03 eV.", "Up to 8 eV, the mean ε₂ of the transitions between bands has local peaks of 32 at 1.1 eV and 7.2 at 6.4 eV. For light polarised along c, the ε₂ of the transitions between bands is already over 1 at 0.3 eV, the lowest energy that is looked at, so no onset is given. A clear window, in which it stays under 1 just above the plasmon, is looked for only where the plasmon lies under 5 eV.", "At 633 nm, by axis, ε is 2.2 + 14i along a, 5.1 + 16i along b and −0.35 + 21i along c. Depending on the polarisation, it reflects 45% along a, 45% along b and 55% along c, a contrast of 10 points.", "The absorption of a small sphere of it in water has no strong, clear peak between 0.5 and 5 eV, but rises to 54 μm² per μm³ by 5 eV. The sphere's plasmon needs ε₁ near −3.5 and a small ε₂.", "From 6.56 eV to 8 eV, the highest that is looked at, ε₁ is negative for one polarisation and positive for another, and that is the widest of several such stretches. But to count as hyperbolic it has to be larger in size than ε₂ in both, and no such range is 0.05 eV wide. Within that stretch it comes nearest at 7.04 eV, where ε is −0.87 + 5.0i along a, 1.3 + 6.7i along b and −0.55 + 7.4i along c."]}, "run_times": {"this_property": ["r²SCAN single point with independent-particle optics (11 atoms, 8×8×8 k-mesh, 139 bands, k·p interpolation between the k-points): 2.1 min on 4 vCPUs (AMD EPYC)."]}}